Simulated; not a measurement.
{"formula": "NbV5Ru4", "space_group": "P4/mmm", "property": "magnetocrystalline anisotropy and orbital moments", "method": {"name": "r²SCAN with spin–orbit coupling, in the projected form, by second variation, summed by tetrahedra", "program": "dft", "known_error": "On 20 ferromagnetic metals in our tests, given their measured structures and orders, it had the measured easy direction for 16 and the anisotropy constant within a factor of two for 10, but another order can reverse its sign. r²SCAN has no unique form for spins that can tilt. On 60 random magnets with small cells, in the DFT code but with smearing, older PAW data and coarser k-meshes, the spin–orbit part in its multicollinear form, which we trust less, differed from the projected form's by a median of 21%, and had the other sign for 6. In the projected form, second variation came within 10% of self-consistent runs for 56 of the 58 of those that had both."}, "notes": ["The anisotropy is for 0 K, and includes the dipolar energy. We haven't tested the orbital moments against measurements.", "The remaining notes are on the crystal's structure and ground state.", "r²SCAN can give a metal moments that are too large, or that the real one lacks, and can choose the wrong order."], "structure": {"cell": {"a": 3.016, "c": 15.226}, "sites": [["Nb", "1a", 0, 0, 0], ["V", "1d", 0.5, 0.5, 0.5], ["V", "2h", 0.5, 0.5, 0.1065], ["V", "2h", 0.5, 0.5, 0.3038], ["Ru", "2g", 0, 0, 0.2058], ["Ru", "2g", 0, 0, 0.4032]], "relaxed_in": "r²SCAN", "starting_structure": "a calculated one from the Alexandria database"}, "values": {"anisotropy_constant_MJ_per_m3": -0.17, "anisotropy_energy_meV_per_magnetic_atom": -0.05, "easy_plane_at_right_angles_to": "c", "direction_is_clear_of_the_k_point_error": true, "orbital_moments_μB": {"spins along c": {"V1": -0.004, "V2": -0.01, "V3": -0.004, "Ru1": 0.016, "Ru2": 0.016}, "spins along a": {"V1": 0.0, "V2": -0.009, "V3": -0.005, "Ru1": 0.016, "Ru2": 0.014}}}, "ground_state": {"method": "r²SCAN", "program": "dft", "energy_above_hull_meV_per_atom": 86, "magnetic_order": "antiferromagnetic"}, "notes_on_the_results": {"notes": ["In the calculated order, spins are parallel out to 9.05 Å, and opposed in all of the V3–V3 pairs at 9.25 Å and in none of the V1–V3 pairs at 9.53 Å. That leaves out the V atoms with smaller moments. An element's sites are numbered as they come in the structure. The real crystal's pattern can be another.", "Spin–orbit coupling is added to the collinear state by second variation. In r²SCAN the spin moments within atomic spheres are V1 ±0.83, V2 ±0.44, V3 ±0.90, Ru1 ±0.24, Ru2 ±0.17 μB. The magnetic atoms are taken to be those of V1 and V3.", "The spins lie in the plane at right angles to c. Along c they cost 0.050 meV per magnetic atom more, so K = −0.173 MJ/m³, to within about 0.002 from the k-points and how they are summed.", "In meV per magnetic atom, the energy along a less that along c is made of −0.042 from spin–orbit coupling in second variation with smearing, +0.001 from removing the smearing and −0.008 from the dipolar fields between the atoms (without a sample's shape). Half the change in each element's spin–orbit energy is Nb −0.011, V −0.019, Ru −0.012. That splits what two elements cause together equally between them, and would add up to the first part if second order were exact.", "Orbital moments are means over a site's atoms, projected on orthogonalised (Löwdin) atomic orbitals, in second variation, and positive where parallel to the atom's spin.", "The dipolar part is summed over the spin density of the run without spin–orbit coupling. It leaves out each atom's field on itself, taking an atom to be all the points that lie nearest to it.", "In its projected form, r²SCAN sees the spin density only along the direction that is being tested, so a tilt of the spins away from that direction has no exchange field.", "The finest k-mesh has 1,296 points. The directions' energies are summed on it by tetrahedra, which have no smearing but converge more slowly with the k-mesh. The density, the spin and orbital moments and the elements' shares have a Gaussian smearing of 0.1 eV. The PAW data and the cutoff, of 495 eV, are the defaults of the DFT code."]}, "run_times": {"this_property": ["r²SCAN single point (20 atoms, 162 k-points, spin-polarised): 34 s on 8 vCPUs (Intel Xeon).", "NumPy and SciPy, dipolar sum over the spin density: 8 s on 8 vCPUs (Intel Xeon).", "r²SCAN single point with force-theorem magnetic anisotropy, continued from the converged state, 2 runs (20 atoms, 162 k-points, spin-polarised): 1.7 min and 4.9 min (1,296-point k-mesh for the non-self-consistent bands) on 8 vCPUs (Intel Xeon).", "Together these used 58 vCPU-minutes."]}}